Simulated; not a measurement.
{"formula": "RbBe2P3O10", "space_group": "C2/c", "property": "lattice thermal conductivity", "of": {"temperature_K": 300}, "method": {"name": "the phonons' Boltzmann equation with three-phonon, four-phonon and isotope scattering, and wave-like tunnelling between branches, on forces from r²SCAN", "program": "The DFT code, phono3py 4.13 and FourPhonon 1.3, with our own scripts for the force constants", "known_error": "In our test of r²SCAN near 300 K on 44 crystals that are bonded in three dimensions, it lay typically 13% above single crystals' measured values and 50% above polycrystals', and one in ten was off by a factor of 2."}, "notes": ["The conductivity is a mean over directions, for the perfect lattice as it is at 0 K, whether or not that survives to this temperature.", "The force constants were fitted to the forces in 70 randomly displaced supercells, with Born charges found by perturbation theory with r²SCAN.", "The strongest bonds set the cubic forces' share, which says little of a loosely held atom.", "The carriers' medians are weighted by the heat that each mode carries, and that of the free path needn't be the product of the other two. These medians follow whichever modes still carry the heat, so more scattering can raise them.", "Branches are counted from the lowest at each wavevector.", "The phonons' mesh has 150 wavevectors, and a listed mode's share of the heat is that of all its equivalent wavevectors together. The modes nearest Γ also stand for the longer waves that the mesh misses, so their shares, and those of the lowest frequencies, depend on the mesh. The four-phonon rates are sampled at random, so the lifetime and share of a mode that is scattered mostly that way can be far off.", "Tunnelling between branches is in the conductivity, and is left out of the shares of the heat and of the medians.", "An element's sites are numbered in the order in which the structure lists them.", "Wavevectors q are in the reciprocal axes of the conventional cell.", "The remaining notes are on the crystal's structure and ground state.", "The gap in r²SCAN is typically 20 to 30% too narrow, by our tests."], "values": {"conductivity_W_per_m_K": 2.4, "conductivity_by_axis_W_per_m_K": {"a": 3.2, "b": 2.2, "c": 1.9}, "principal_conductivities_W_per_m_K": [1.8, 2.2, 3.4], "isotopically_pure_conductivity_W_per_m_K": 2.4, "conductivity_in_100_nm_grains_W_per_m_K": 2.1, "conductivity_by_axis_within_one_100_nm_grain_W_per_m_K": {"a": 2.9, "b": 1.9, "c": 1.6}, "frequency_below_which_heat_is_carried_in_100_nm_grains_cm-1": {"50%": 100, "90%": 427}, "percent_of_heat_by_the_lowest_three_branches_in_100_nm_grains": 30, "lattice_thermal_diffusivity_mm2_per_s": 1.3, "isochoric_heat_capacity_MJ_per_m3_K": 1.87, "heat_carriers": {"median_free_path_nm": 5.6, "median_speed_km_per_s": 2.3, "median_lifetime_ps": 2.6, "percent_of_heat_capacity_that_carries_half_the_heat": 3.6}, "frequency_below_which_heat_is_carried_cm-1": {"50%": 82, "90%": 384}, "percent_of_heat_by_frequency_cm-1": {"0 to 50": 32, "50 to 100": 24, "100 to 150": 13, "150 to 200": 8, "200 to 250": 4, "250 to 300": 3, "300 to 350": 3, "350 to 400": 3, "400 to 450": 2, "450 to 500": 2, "over 500": 5}, "percent_of_heat_by_branch": {"1": 12, "2": 16, "3": 10, "4": 6, "5": 1, "6": 2, "7 to 96": 53}, "modes_that_carry_the_most_heat": [{"branch": 2, "at": "q = (1/3, 0, −1/5)", "equivalent_wavevectors": 2, "frequency_cm-1": 40, "speed_km_per_s": 3.8, "lifetime_ps": 19, "percent_of_heat": 3.6}, {"branch": 3, "at": "q = (0, 1/5, 0)", "equivalent_wavevectors": 2, "frequency_cm-1": 42, "speed_km_per_s": 5.2, "lifetime_ps": 9.1, "percent_of_heat": 2.6}, {"branch": 2, "at": "q = (1/3, 1/5, 0)", "equivalent_wavevectors": 4, "frequency_cm-1": 40, "speed_km_per_s": 3.0, "lifetime_ps": 14, "percent_of_heat": 2.5}, {"branch": 2, "at": "q = (0, 0, 1/5)", "equivalent_wavevectors": 2, "frequency_cm-1": 26, "speed_km_per_s": 2.8, "lifetime_ps": 27, "percent_of_heat": 2.3}, {"branch": 1, "at": "q = (0, 1/5, 0)", "equivalent_wavevectors": 2, "frequency_cm-1": 24, "speed_km_per_s": 2.9, "lifetime_ps": 26, "percent_of_heat": 2.2}, {"branch": 1, "at": "q = (0, 0, 1/5)", "equivalent_wavevectors": 2, "frequency_cm-1": 24, "speed_km_per_s": 2.7, "lifetime_ps": 26, "percent_of_heat": 2.1}, {"branch": 2, "at": "q = (0, 1/5, 1/5)", "equivalent_wavevectors": 4, "frequency_cm-1": 37, "speed_km_per_s": 3.3, "lifetime_ps": 10, "percent_of_heat": 2.0}, {"branch": 1, "at": "q = (1/3, 0, −1/5)", "equivalent_wavevectors": 2, "frequency_cm-1": 32, "speed_km_per_s": 3.3, "lifetime_ps": 12, "percent_of_heat": 1.6}], "heat_capacity_weighted_anharmonic_linewidth_percent_of_frequency": 1.8, "cubic_forces_at_classical_thermal_displacements_percent_of_harmonic": 13, "four_phonon_percent_of_heat_carrying_phonons_scattering": 15, "tunnelling_percent_of_conductivity": 15}, "structure": {"cell": {"a": 12.213, "b": 8.715, "c": 8.956, "beta": 117.4}, "sites": [["Rb", "4e", 0, 0.2001, 0.25], ["Be", "8f", 0.2438, 0.0438, 0.0623], ["P", "4e", 0, 0.6188, 0.25], ["P", "8f", 0.1828, 0.1849, 0.7467], ["O", "8f", 0.0486, 0.2709, 0.6523], ["O", "8f", 0.106, 0.4727, 0.8763], ["O", "8f", 0.1707, 0.0675, 0.8625], ["O", "8f", 0.1955, 0.115, 0.6018], ["O", "8f", 0.2246, 0.1893, 0.1629]], "relaxed_in": "r²SCAN", "starting_structure": "a measured one from the Crystallography Open Database"}, "ground_state": {"method": "r²SCAN", "program": "dft", "energy_above_hull_meV_per_atom": 0, "magnetic_order": "none"}, "notes_on_the_results": {"notes": ["The direction of the lowest principal value lies 13° from c.", "The conductivity would be 20% higher without four-phonon scattering, and unchanged in the relaxation-time approximation.", "Our own correction for the longest sound waves, which phono3py's mesh samples poorly, gives 10% of the conductivity.", "The grains' walls are taken to scatter every phonon. The conductivity in grains includes 0.37 W/(m K) of tunnelling, which was calculated again with the walls' scattering added to the modes' widths. The values by axis within one grain include tunnelling.", "Tunnelling isn't calculated again for the mean values without four-phonon scattering and with one isotope of each element, but is held at 0.37 W/(m K).", "By the fitted force constants, the lowest optical mode at Γ is 35 cm⁻¹, with 43% of its kinetic energy on O (17% on O2 and 12% on O4), 36% on Rb and 20% on P (11% on P2); and the lowest mode of the waves that double the cell, at q = (0, 0, 1/2), is 42 cm⁻¹, with 39% of its kinetic energy on Rb, 38% on O (12% on O2) and 21% on P (11% on P2). Under 40 cm⁻¹ the fit can be off by tens of cm⁻¹, and can hide a weak instability. A mode can be low because its atoms are heavy, so these shares needn't show which atom is held most loosely.", "A separate calculation of its harmonic spectrum, by frozen waves, found no imaginary mode at its own wavevectors."]}, "run_times": {"this_property": ["Drawing of randomly displaced supercells: 4 s on 4 vCPUs (AMD EPYC).", "r²SCAN single point, 74 runs: from 7 s (96 atoms, 2 k-points) to 52 s (160 atoms, 4 k-points) on 16 vCPUs, summing to 19 min.", "r²SCAN DFPT permittivity and Born charges with their ground state (32 atoms, 3×3×3 k-mesh, further k-points of its own for the field's response): 19 s on 16 vCPUs (AMD EPYC).", "phono3py and FourPhonon, phonon Boltzmann transport with three-phonon scattering and randomly sampled four-phonon processes, after a fit of force constants to given forces (32 atoms, 150 three-phonon q-points): 8.0 min on 16 vCPUs (AMD EPYC).", "Together these used 7.2 vCPU-hours."]}}